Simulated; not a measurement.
{"formula": "La3Pt6Zn2", "space_group": "Im-3m", "property": "optical response and colour of a metal", "method": {"name": "r²SCAN", "program": "dft", "known_error": "In our tests on 21 metals, its reflectance near 633 nm missed the measured one by 4 percentage points in the median, but by 19 to 28 in copper, TiN and AuAl₂, and in an earlier test by 38 in VN."}, "notes": ["The spectrum is that of independent particles, without local fields or spin–orbit coupling. The free electrons' damping isn't calculated, but taken as 0.1 eV. The transitions between bands are smeared by 0.1 eV, and their lifetimes, which would smooth peaks and dips, are left out.", "A reflectance is a flat surface's at normal incidence, and the colour is that of its mirror reflection in daylight. They and ε are means over polarisations. The film is free-standing and has that mean ε, and the sunlight is AM1.5G. The sphere is far smaller than the wavelength, and a value for a range is a mean over photon energy. The dip is the lowest clear local minimum from 390 to 750 nm, and its place is only rough.", "r²SCAN misplaces the f levels of La, so the transitions from or to them are unreliable.", "The lowest plasmon is taken as the first energy at which ε₁ rises through zero with an ε₂ under 2, or under 5 if that zero is sharp. The strongest peak of energy loss can lie far higher. Over 8 eV ε₁ often grazes zero, so the plasmon can be many eV wide, and another zero could have counted. Its energy hasn't been tested against measurement."], "values": {"unscreened_plasma_energy_of_free_electrons_eV": 2.68, "lowest_plasmon_eV": 12.35, "interband_onset_eV": null, "reflectance_percent": {"450 nm": 46, "550 nm": 47, "633 nm": 58, "650 nm": 59}, "permittivity_at_633_nm": {"ε1": -4.5, "ε2": 19}, "dip_in_reflectance": {"wavelength_nm": 430, "reflectance_percent": 43}, "interband_ε2": {"0.5 eV": 60, "0.75 eV": 49, "1 eV": 35, "1.25 eV": 29, "1.5 eV": 24, "2 eV": 17, "3 eV": 14, "5 eV": 8.9}, "plasmonic_quality_−ε1/ε2_at_633_nm": 0.23, "colour_CIELAB": {"L*": 75, "a*": 5, "b*": 4, "C*": 6}, "sunlight_absorbed_by_an_opaque_piece_percent": 45, "daylight_through_a_10_nm_film_percent": 29, "absorption_of_a_small_sphere_in_water_um2_per_um3": {"400 to 700 nm": 16, "700 to 1350 nm": 4.9}, "mean_interband_ε2_from_800_to_2500_nm": 39}, "structure": {"cell": {"a": 9.691}, "sites": [["La", "12e", 0.3031, 0, 0], ["Pt", "24h", 0, 0.3231, 0.3231], ["Zn", "8c", 0.25, 0.25, 0.25]], "relaxed_in": "r²SCAN", "starting_structure": "a guess, made by putting other elements into a known structure and scaling its cell"}, "ground_state": {"method": "r²SCAN", "program": "dft", "energy_above_hull_meV_per_atom": 69, "magnetic_order": "none"}, "notes_on_the_results": {"notes": ["The mean ε₁ first rises through zero at 0.34 eV, but with an ε₂ of 55 that is too damped to count as a plasmon. The lowest zero that is sharp, or has little loss, is the plasmon at 12.35 eV.", "Up to 8 eV, the mean ε₂ of the transitions between bands has a local peak of 64 at 0.6 eV. It is already over 1 at 0.3 eV, the lowest energy that is looked at, so no onset is given. A clear window, in which it stays under 1 just above the plasmon, is looked for only where the plasmon lies under 5 eV.", "The absorption of a small sphere of it in water has no strong, clear peak between 0.5 and 5 eV, but rises to 57 μm² per μm³ by 5 eV. The sphere's plasmon needs ε₁ near −3.5 and a small ε₂."]}, "run_times": {"this_property": ["r²SCAN single point with independent-particle optics (22 atoms, 6×6×6 k-mesh, 428 bands, k·p interpolation between the k-points): 9.3 min on 4 vCPUs (Intel Xeon)."]}}